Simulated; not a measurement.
{"formula": "Cs2Al2Si3O10", "space_group": "Fdd2", "property": "dielectric response", "method": {"name": "r²SCAN perturbation theory, at 0 K", "program": "dft", "known_error": "In our tests against measurements, in r²SCAN, electronic permittivities of main-group and closed-shell compounds were typically 4% too high (65 crystals), and static ones under 20 were 4% off (85, mostly measured at room temperature)."}, "notes": ["The indices and the reflectance, at normal incidence, hold well below the gap and above the vibrations, and the polarisability is by Clausius and Mossotti's relation. A single permittivity is a mean over directions, and the single index and the reflectance follow from the mean electronic permittivity. The principal indices are listed lowest first, and the birefringence is their spread.", "Tensors have x along a and y in the plane of a and b, and a Born tensor is that of the atom at its site's listed position, with a row for each direction of the field. An element's sites are numbered in the structure's order.", "The listed frequencies are harmonic, at Γ and transverse, with each degenerate set given once. Stability away from Γ wasn't calculated.", "The static permittivity is for a cell that keeps its shape, so it leaves out any part from a piezoelectric strain.", "The remaining notes are on the crystal's structure and ground state.", "The gap in r²SCAN is typically 20 to 30% too narrow, by our tests."], "structure": {"cell": {"a": 17.916, "b": 19.001, "c": 6.565}, "sites": [["Cs", "16b", 0.0447, 0.1932, 0], ["Al", "16b", 0.0442, 0.0892, 0.494], ["Si", "8a", 0, 0, 0.8777], ["Si", "16b", 0.0965, 0.4608, 0.7532], ["O", "16b", 0.0455, 0.0564, 0.7432], ["O", "16b", 0.0471, 0.4132, 0.9041], ["O", "16b", 0.0595, 0.4579, 0.5229], ["O", "16b", 0.0702, 0.1781, 0.4876], ["O", "16b", 0.1027, 0.0414, 0.3305]], "relaxed_in": "r²SCAN", "starting_structure": "a calculated one from the Materials Project"}, "values": {"static_permittivity": 7.14, "electronic_permittivity": 2.4, "ionic_permittivity": 4.75, "refractive_index": 1.55, "principal_refractive_indices": [1.542, 1.543, 1.56], "birefringence": 0.018, "reflectance_below_the_gap": 0.046, "electronic_polarisability_Å3_per_formula_unit": 21.2, "static_permittivity_tensor": [[7.89, 0, 0], [0, 7.14, 0], [0, 0, 6.4]], "electronic_permittivity_tensor": [[2.38, 0, 0], [0, 2.38, 0], [0, 0, 2.43]], "born_charges_e": [{"site": "Cs", "mean": 1.32, "tensor": [[1.34, 0.02, 0], [0.01, 1.32, 0.02], [-0.01, 0.02, 1.31]]}, {"site": "Al", "mean": 2.64, "tensor": [[2.47, 0.4, -0.02], [0.2, 2.76, 0.04], [0.11, -0.01, 2.68]]}, {"site": "Si1", "mean": 3.1, "tensor": [[2.89, -0.1, 0], [0.05, 2.83, 0], [0, 0, 3.59]]}, {"site": "Si2", "mean": 2.99, "tensor": [[3.1, -0.15, 0.03], [-0.37, 2.84, 0], [0.05, 0.13, 3.03]]}, {"site": "O1", "mean": -1.7, "tensor": [[-1.27, -0.31, 0.25], [-0.28, -1.72, 0.37], [0.26, 0.48, -2.12]]}, {"site": "O2", "mean": -1.68, "tensor": [[-2.01, -0.27, 0.44], [-0.2, -1.44, 0.19], [0.51, 0.21, -1.59]]}, {"site": "O3", "mean": -1.74, "tensor": [[-1.7, 0.28, -0.61], [0.33, -1.21, 0.27], [-0.67, 0.23, -2.3]]}, {"site": "O4", "mean": -1.72, "tensor": [[-1.92, -0.53, -0.08], [-0.51, -1.89, -0.05], [-0.06, -0.04, -1.35]]}, {"site": "O5", "mean": -1.66, "tensor": [[-1.45, 0.08, 0.13], [0.17, -2.08, -0.41], [0.14, -0.48, -1.46]]}], "infrared_active_frequencies_cm-1": [36, 41, 42, 52, 55, 55, 69, 69, 80, 88, 114, 115, 123, 124, 130, 131, 150, 166, 201, 202, 213, 243, 253, 266, 268, 272, 291, 294, 298, 323, 325, 335, 350, 364, 368, 392, 402, 411, 415, 428, 436, 441, 452, 487, 526, 565, 595, 602, 616, 635, 663, 681, 693, 703, 710, 728, 730, 743, 759, 962, 965, 966, 977, 978, 989, 1005, 1013, 1018, 1037, 1045, 1046, 1058, 1100, 1101], "permittivity_that_each_adds": [0.26, 0.57, 0.27, 0.78, 0.72, 0.02, 0.06, 0.12, 0.48, 0.04, 0.03, 0.02, 0.02, 0.01, 0.0, 0.0, 0.0, 0.0, 0.0, 0.0, 0.0, 0.0, 0.01, 0.02, 0.0, 0.05, 0.0, 0.04, 0.0, 0.05, 0.0, 0.0, 0.03, 0.02, 0.11, 0.0, 0.08, 0.19, 0.01, 0.01, 0.0, 0.0, 0.0, 0.04, 0.0, 0.02, 0.0, 0.01, 0.1, 0.05, 0.04, 0.02, 0.01, 0.0, 0.0, 0.02, 0.0, 0.01, 0.0, 0.08, 0.04, 0.02, 0.01, 0.07, 0.04, 0.05, 0.0, 0.01, 0.01, 0.0, 0.04, 0.01, 0.02, 0.0], "other_optical_frequencies_cm-1": [40, 56, 61, 80, 101, 131, 196, 258, 300, 320, 334, 375, 403, 420, 482, 529, 585, 635, 717, 759, 967, 1010, 1026, 1054, 1088], "highest_polar_longitudinal_frequency_cm-1": 1128}, "ground_state": {"method": "r²SCAN", "program": "dft", "energy_above_hull_meV_per_atom": 13, "magnetic_order": "none"}, "notes_on_the_results": {"notes": ["Of the 4.75 that the ions add to the mean permittivity, 0.78 comes from the vibration at 52 cm⁻¹ (kinetic energy 66% Cs and 21% O), 0.72 from that at 55 cm⁻¹ (64% Cs and 22% O) and 0.57 from that at 41 cm⁻¹ (83% Cs and 11% O). The lowest vibration that adds 0.1 or more is at 36 cm⁻¹ (95% Cs), and adds 0.26. The polar vibrations' mean frequency, weighted by what each adds and taken over inverse squares, is 59 cm⁻¹.", "The lowest optical vibration's kinetic energy is 95% Cs, and the highest one's 66% O and 34% Si."]}, "run_times": {"this_property": ["r²SCAN DFPT Γ-point phonons, permittivity and Born charges with their ground state (34 atoms, 24 k-points, further k-points of its own for the field's response): 1.7 min on 16 vCPUs (AMD EPYC)."]}}